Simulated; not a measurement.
{"step": "SiH3Cl* → SiH2Cl* + H*", "covered_by": "CO*, 10 in the cell, or 8.6 a nm²", "face": "NiSi(111)", "about": "Part of a network of reactions for the thermal atomic layer deposition of NiSi on itself. The slab was cut from the crystal at rev-vdW-DF2's lattice (a = 5.156, b = 3.364, c = 5.600 Å), and is 8.2 Å thick, with its lowest 57% of atoms held and Ni and Si outermost. In rev-vdW-DF2 it had the lowest surface energy, by only 1 to 3%, of 39 endings of 9 low-index faces that aren't polar, each in its smallest cell, at chemical potentials midway between those of the film's equilibria with its two neighbouring solids. In rev-vdW-DF2's tests of this slab with Cl, CO and an adatom, a finer k-mesh than the energies' moved an energy of adsorption by up to 0.01 eV (0.8%), a wider cell (where the site was the same) by 0.009 eV (0.7%), and more held layers by 0.03 eV (2.3%), where the percentages are of those energies' mean size.", "method": "Plane-wave PAW DFT in our DFT code. rev-vdW-DF2 made the structures and vibrations, from starts that learned potentials proposed, and r²SCAN+rVV10, optB88-vdW and RPBE are single points on those structures. optB88-vdW is close kin to rev-vdW-DF2, so their agreement shows little. RPBE has no dispersion, so it binds large fragments too weakly, to the slab and to each other. A star marks what is adsorbed. Energies are electronic, with no zero-point energy unless they say so. PET-MAD ran with D3 dispersion. The slab is Ni42Si48, with its lowest 51 atoms held, in a cell of 1.16 nm² by 27.5 Å, with a dipole correction. Its k-mesh is 2×2 shifted for structures and 3×3 shifted for energies, which are extrapolated from a Gaussian smearing of 0.2 eV. Each energy had a search for lower electronic states. rev-vdW-DF2's also tested for a magnet, and the other methods have spin only where it found one. In a bond or a structure the slab's atoms are marked (s) and the layer's (l), and z is from the slab's highest atom under the layer alone. Atoms count as bonded within 1.22 times the sum of their covalent radii plus 0.1 Å, and hollows of different stacking aren't told apart. Wavenumbers are with the slab held still, so by the reduced mass the stretch of a bond to one of its atoms is too low, by up to about half where that atom is much the lighter. The layer is held still too, so the stretch of a heavy atom's bond to one of its light atoms can be several times too low. The layer's copies are spectators, and whatever the equation names is added to them. Every structure has that same count, which stay whole on the slab but are arranged anew, and its energy is taken against the layer alone, as its own search arranged it, which needn't be the lowest way. What is added can squeeze the spectators into the rest of a small cell, which can cost more than on a wide face at this coverage. Only a metal atom that is added, bare or in a complex, may bond to spectators, and not if one of its ligands is their like. Any other bond to one counts as another species, and so as another step. Whether such a layer would form, or last at a process's temperature, isn't tested here. Each reactant and product is at its lowest found, in a cell of its own with the whole layer. But SiH3Cl* was sought by landing the free molecule, so a lower form may lie behind a barrier. A path may pass through such a form, and the values still count from the given one.", "the_layer_alone_in_rev-vdW-DF2": {"copies_by_their_bonds": {"C to 1 Ni": 6, "C to 2 Si": 2, "C to 1 Ni and 3 Si; O to 1 Si": 2}, "it_rebuilds_the_face": "It moves atoms of the slab by up to about 0.8 Å."}, "search": "The learned potential PET-MAD began 18 scans and 40 guesses with the bonds half made, tried tops in 112 further arrangements of the spectators, and refined the lowest. DFT tried 2 of its lowest paths, and a lower one may exist. Moves between sites, of the spectators too, are taken to be faster than the step.", "known_errors": ["Against 15 barriers of small molecules on Ru, Rh, Ir and NiAl, derived from measurements (three are those of functionals that match molecular beams, one of them RPBE), the mean absolute error was 0.41 eV (46% of the mean size) in rev-vdW-DF2, 0.50 (55%) in r²SCAN+rVV10, 0.35 (39%) in optB88-vdW and 0.16 (18%) in RPBE. On average rev-vdW-DF2 put the 7 from the gas 0.56 eV (77%) too low, the 5 splittings on the surface 0.29 eV (31%) too low and the 3 recombinations 0.28 eV (22%) too high. In rev-vdW-DF2, 29 differences between them of over 0.2 eV (0.87 on average) were 58% off, and 86% had the right sign. So rev-vdW-DF2 missed our pass mark (0.2 eV and 25%, with differences under 50% off and 85% right in sign). RPBE met it. Trends between faces are barely tested. No measured case had a halogen, a precursor or a large ligand, or was on Mo or a silicide.", "That check is of clean faces. Among spectators only two values were checked, water's binding among O on Ru and CO's barrier to burning among O on Rh (with 0.44 of a layer, against the measured 0.5), and the mean absolute error was 0.18 eV (20% of the mean size) in rev-vdW-DF2, 0.33 (37%) in r²SCAN+rVV10, 0.18 (21%) in optB88-vdW and 0.27 (30%) in RPBE. These are too few for a pass.", "A lower arrangement may exist. A fragment that is no step's reactant has seldom had such a start.", "Of 161 random states and tops on covered faces, a search twice as long from another seed found one lower by over 0.1 eV for 29 (18%), by 1.12 eV at most, and only a higher one for 25. It found one for 1 of the 2 that had none.", "In 14 random cases with no spin in the narrower cells, VASP's r²SCAN+rVV10 gave the saddles' heights over their two ends within 0.008 eV of this program's on average (1.0% of their mean size), and 0.04 eV at worst."], "outcome": "The top is a saddle that was converged on DFT's forces, with a negative curvature along its mode. DFT relaxations from its two sides gave the structures before and after it. Those could stop at 0.05 eV/Å, so either may be a shelf and no true minimum.", "top_above_the_reactants_eV": {"covered": {"rev-vdW-DF2": 1.01, "r²SCAN+rVV10": 1.0, "optB88-vdW": 1.15, "RPBE": 1.37, "range": "0.37 eV, 33% of their mean size (0.15 eV without RPBE)"}, "clean": {"rev-vdW-DF2": 0.17, "r²SCAN+rVV10": 0.14, "optB88-vdW": 0.22, "RPBE": 0.27}}, "top_above_the_free_molecule_eV": {"covered": {"rev-vdW-DF2": 0.61, "r²SCAN+rVV10": 0.57, "optB88-vdW": 0.61, "RPBE": 1.76, "range": "1.19 eV, 134% of their mean size (0.04 eV without RPBE)", "signs": "agree"}, "clean": {"rev-vdW-DF2": -0.18, "r²SCAN+rVV10": -0.23, "optB88-vdW": -0.19, "RPBE": 0.45}}, "top_above_the_products_eV": {"covered": {"rev-vdW-DF2": 1.32, "r²SCAN+rVV10": 1.19, "optB88-vdW": 1.37, "RPBE": 1.59, "range": "0.40 eV, 29% of their mean size (0.18 eV without RPBE)"}, "clean": {"rev-vdW-DF2": 1.43, "r²SCAN+rVV10": 1.61, "optB88-vdW": 1.47, "RPBE": 1.48}}, "reaction_energy_eV": {"covered": {"rev-vdW-DF2": -0.31, "r²SCAN+rVV10": -0.2, "optB88-vdW": -0.22, "RPBE": -0.22, "range": "0.11 eV, 46% of their mean size (0.11 eV without RPBE)", "signs": "agree"}, "clean": {"rev-vdW-DF2": -1.26, "r²SCAN+rVV10": -1.47, "optB88-vdW": -1.24, "RPBE": -1.21}}, "rise_of_the_top_from_the_clean_face_eV": {"rev-vdW-DF2": 0.79, "r²SCAN+rVV10": 0.8, "optB88-vdW": 0.8, "RPBE": 1.31, "range": "0.52 eV, 56% of their mean size (0.01 eV without RPBE)", "signs": "agree"}, "rates": {"about": "By transition-state theory, at kT/h over the highest in free energy of the top and the two sides, with no tunnelling, diffusion or count of equivalent paths. Where two fragments meet, a constant is per site, and is to be multiplied by both coverages. The adsorbate's atoms vibrate harmonically on a rigid slab, with imaginary modes and those under 50 cm⁻¹ raised to that, which understates the entropy of what is loosely bound. They leave out the layer's own vibrations and the entropy of its arrangements.", "°C": [200, 300, 400], "forward": {"rev-vdW-DF2_zero_point_change_to_the_top_eV": -0.07, "rev-vdW-DF2_prefactor_over_the_top_at_300_°C_per_s": "1.7e+11", "log10_rate_constant_per_s": {"rev-vdW-DF2": [1.3, 3.0, 4.2], "r²SCAN+rVV10": [1.4, 3.1, 4.3], "optB88-vdW": [-0.2, 1.8, 3.2], "RPBE": [-2.6, -0.2, 1.5], "range": [4.0, 3.3, 2.8], "range_without_RPBE": [1.6, 1.3, 1.1]}}, "backward": {"rev-vdW-DF2_zero_point_change_to_the_top_eV": -0.07, "rev-vdW-DF2_prefactor_over_the_top_at_300_°C_per_s": "3.7e+12", "log10_rate_constant_per_s": {"rev-vdW-DF2": [-0.7, 1.6, 3.3], "r²SCAN+rVV10": [0.6, 2.7, 4.2], "optB88-vdW": [-1.3, 1.2, 2.9], "RPBE": [-3.6, -0.8, 1.2], "range": [4.2, 3.5, 3.0], "range_without_RPBE": [1.9, 1.5, 1.3]}}, "from_the_gas": {"about": "Of an ideal gas that is trapped at every collision, and then either leaves or takes this step, on 15 sites a nm². It assumes a free way to where the path begins, which may be a ready hole in the layer, so the real chance may be orders of magnitude lower.", "collisions_per_site_and_s_at_10_Pa": [9900.0, 9000.0, 8300.0], "log10_chance_per_collision_if_the_way_in_is_free": {"rev-vdW-DF2": [-10.4, -9.2, -8.3], "r²SCAN+rVV10": [-10.0, -8.9, -8.1], "optB88-vdW": [-10.5, -9.3, -8.4], "RPBE": [-22.7, -19.4, -17.0], "range": [12.7, 10.5, 8.9], "range_without_RPBE": [0.5, 0.4, 0.3]}}}, "in_rev-vdW-DF2": {"apart": {"SiH3Cl*": "it lies clear of the slab", "H*": "H to 1 Si", "SiH2Cl*": "Si to 1 Si"}, "along_the_path": {"before": {"eV_against_the_top_on_the_structures_mesh": -0.89, "parting_Si1–H3_Å": 1.5, "bonded": "it lies clear of the slab"}, "top": {"eV_against_the_top_on_the_structures_mesh": 0.0, "parting_Si1–H3_Å": 1.85, "bonded": "Si to 1 Si; H to 1 Si"}, "after": {"eV_against_the_top_on_the_structures_mesh": -0.19, "parting_Si1–H3_Å": 2.57, "bonded": "Si to 1 Si; H to 1 Si"}}, "at_the_top": {"bonds_to_the_slab_Å": {"Si1–Si(s)": [2.6], "H3–Si(s)": [1.66]}, "own_bonds_Å": {"Si1–H2": 1.5, "Si1–H3": 1.85, "Si1–H4": 1.49, "Si1–Cl5": 2.08}, "bader_charge_e": -0.33, "bader_charges_e": {"Si1": 2.12, "H2": -0.6, "H3": -0.52, "H4": -0.62, "Cl5": -0.72}, "work_function_eV": {"the_layer_alone": 5.61, "with_it": 5.68}, "wavenumbers_cm-1": "117i 70 85 136 210 313 495 545 703 716 778 894 1211 2128 2193", "to_the_nearest_spectators_Å": ["H2–O(l) 2.68", "Si1–C(l) 2.79", "H4–O(l) 3.08"], "structure_Å": "Si1 0.00 0.00 2.23; H2 0.92 -1.05 2.78; H3 -0.50 1.21 0.92; H4 -1.40 -0.46 2.41; Cl5 0.32 1.65 3.46; Si(s) 0.76 -0.43 -0.22; Si(s) -1.07 1.82 -0.50; O(l) 3.00 -2.64 2.27; C(l) -0.72 -1.61 0.08; O(l) -3.63 -2.56 2.71"}}, "notes": ["On the clean face, the saddle's mode hardly changes the reacting Si–H distance, so it's mainly another motion, such as a turn, a slide or an approach to the slab.", "The two faces' tops are bound in unlike ways, so their difference includes a change of path.", "In RPBE the reactant lies above the free molecule at this structure, so barriers and rates from that state mean little there."], "notes_on_the_results": {"doubts": ["SiH3Cl*, with the layer, moves an atom of the slab by about 0.89 Å, so it doesn't simply lie on the face as that was cut.", "H*, with the layer, moves an atom of the slab by about 0.84 Å, so it doesn't simply lie on the face as that was cut.", "The top, with the layer, moves an atom of the slab by about 0.76 Å, so it doesn't simply lie on the face as that was cut."]}, "run_times": ["a search for a fragment's layers with the learned potential PET-MAD (132 atoms): 4,384 s on 16 vCPUs (AMD EPYC).", "anneals by molecular dynamics, and relaxations with a learned potential, and not DFT (110 atoms): 133 s on one shared H100.", "relaxations with a learned potential, and not DFT (110 atoms): 2 s on one shared H100.", "rev-vdW-DF2 relaxation of a slab in our DFT code, 5 runs (110 atoms): 96 to 243 s each on 16 vCPUs (AMD EPYC, Intel Xeon).", "rev-vdW-DF2 single point on a slab in our DFT code, with a search for lower electronic states, 4 runs (110 to 115 atoms): 45 to 464 s each on 16 vCPUs (AMD EPYC, Intel Xeon).", "a search for a fragment's poses with the learned potential PET-MAD (95 atoms): 294 s on 16 vCPUs (AMD EPYC).", "a search for a step's saddles with the learned potential PET-MAD, 2 runs (95 to 115 atoms): 1,930 to 2,940 s each on 16 vCPUs (AMD EPYC).", "a search for a fragment's poses among spectators with the learned potential PET-MAD (115 atoms): 915 s on 16 vCPUs (Intel Xeon).", "rev-vdW-DF2 search for a saddle and its ends in our DFT code, with the learned potential PET-MAD choosing the steps (115 atoms): 1,111 s on 16 vCPUs (Intel Xeon).", "r²SCAN+rVV10 single point on a slab in our DFT code, with a search for lower electronic states, 2 runs (110 to 115 atoms): 196 to 523 s each on 16 vCPUs (AMD EPYC, Intel Xeon).", "optB88-vdW single point on a slab in our DFT code, with a search for lower electronic states, 2 runs (110 to 115 atoms): 102 to 155 s each on 16 vCPUs (AMD EPYC, Intel Xeon).", "RPBE single point on a slab in our DFT code, with a search for lower electronic states, 2 runs (110 to 115 atoms): 55 to 96 s each on 16 vCPUs (AMD EPYC, Intel Xeon).", "rev-vdW-DF2 force constants of an adsorbate by finite differences in our DFT code (115 atoms): 529 s on 16 vCPUs (AMD EPYC)."]}